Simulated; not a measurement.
{"formula": "In3GaSb4", "space_group": "P-43m", "property": "electric field gradients and quadrupole couplings", "method": {"name": "r²SCAN+rVV10", "program": "dft", "known_error": "In our tests on 74 crystals, 83 quadrupole couplings of various elements lay typically 10% from the measured ones, and within 25% four times in five, though small ones can be far off."}, "notes": ["The gradients are for atoms at rest. Vzz is the tensor's principal value of largest size. A coupling is the size of eQVzz/h, for the isotope's tabulated quadrupole moment Q (Stone, IAEA, INDC(NDS)-0833, 2021).", "Spin–orbit coupling is left out, which can move the gradients at and beside In and Sb. In our tests it moved some heavy elements' by next to nothing, and Bi's in Bi₂Se₃ by over half.", "The remaining notes are on the crystal's structure and ground state.", "With spin–orbit coupling a gap in r²SCAN+rVV10 is usually too narrow, so it needn't be nearer the real one than the gap without."], "caution": "The crystal's structure or ground state is in some doubt; see the notes after the results.", "structure": {"cell": {"a": 6.418}, "sites": [["In", "3c", 0, 0.5, 0.5], ["Ga", "1a", 0, 0, 0], ["Sb", "4e", 0.2409, 0.2409, 0.2409]], "relaxed_in": "r²SCAN+rVV10", "starting_structure": "an ordered model of a disordered alloy, made by putting other elements into a structure from the Materials Project or the Crystallography Open Database and relaxing it with the learned potential PET-OMat"}, "values": {"sites": {"In": {"Vzz_1e21_V_per_m2": 1.98, "asymmetry": 0.0, "isotope": "115In", "quadrupole_coupling_size_MHz": 36.9, "highest_NQR_line_MHz": 6.15}, "Ga": {"Vzz_1e21_V_per_m2": 0.0}, "Sb": {"Vzz_1e21_V_per_m2": 3.7, "asymmetry": 0.0, "Vzz_axis": "along ⟨111⟩ (towards a neighbouring Ga)", "isotope": "121Sb", "quadrupole_coupling_size_MHz": 48.6, "highest_NQR_line_MHz": 14.6}}}, "ground_state": {"method": "r²SCAN+rVV10", "program": "dft", "energy_above_hull_meV_per_atom": 12, "magnetic_order": "none"}, "notes_on_the_results": {"notes": ["Among the atoms of Sb, Vzz lies along 4 different directions.", "By Löwdin's projections, Sb's p orbital along the axis of Vzz holds 1.13 electrons, and the two across it 1.17 each on average. These counts move charge from anions to cations, so they compare only between sites with like neighbours, and to about 0.03 electron. In our tests an imbalance of under 0.2 electron followed the gradient poorly.", "The remaining notes are on the crystal's structure and ground state.", "Another structure of this formula, one from Alexandria in space group I-42m, lies 7 meV per atom below the crystal.", "In r²SCAN+rVV10, a gap as narrow as this crystal's is often half the real one, or less."]}, "run_times": {"this_property": ["r²SCAN+rVV10 single point with electric field gradients (8 atoms, 128 k-points): 10 s on 4 vCPUs (AMD EPYC).", "r²SCAN+rVV10 single point (8 atoms, 128 k-points): 13 s on 4 vCPUs (AMD EPYC).", "Together these used 92 vCPU-seconds."]}}